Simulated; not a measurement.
{"formula": "HfZr3O8", "space_group": "I-42m", "property": "point defect", "of": {"defect": "Nb on Zr's site", "site": ["Zr", "4d", 0, 0.5, 0.25]}, "method": {"name": "r²SCAN supercell at one k-point, searched from several starting structures in PBEsol, relaxed in VASP, given its energies by single points in our DFT code, corrected for its size, and set against HSE06's band edges, with VASP's changes of energy in a larger supercell of 144 atoms", "program": "VASP 6.6.1 for the supercells' structures, with our DFT code for their energies, our DFT code for the band edges and the permittivity, and pydefect 0.10.1 for the correction", "known_error": "Twenty donors' levels were 0.15 eV from measured ones on average, but the seven deeper than 0.1 eV were 0.4 off and the worst 1.4; formation energies were 0.5 eV off for Schottky and Frenkel pairs, nearly all in halides, and a like calculation of neutral oxygen vacancies was 0.8 eV off; those tests had no larger supercell. All those tests but the oxygen vacancies' had VASP's energies for the supercells, and not our DFT code's. The cells weren't relaxed again in our DFT code, which would usually change the energies only slightly. A capture's relaxation and emission peak are more sensitive to that."}, "notes": ["Where Nb has a partly filled d or f shell, its levels are less sure, since r²SCAN misplaces such a shell.", "The remaining notes are on the crystal's structure and ground state.", "The gap in r²SCAN is typically 20 to 30% too narrow, by our tests."], "caution": "Some of these results are doubtful; see the notes after them.", "structure": {"cell": {"a": 5.084, "c": 10.444}, "sites": [["Hf", "2a", 0, 0, 0], ["Zr", "2b", 0, 0, 0.5], ["Zr", "4d", 0, 0.5, 0.25], ["O", "8i", 0.2487, 0.2487, 0.098], ["O", "8i", 0.2501, 0.2501, 0.8487]], "relaxed_in": "r²SCAN", "starting_structure": "an ordered model of a disordered alloy, made by putting other elements into a structure from the Materials Project or the Crystallography Open Database and relaxing it with the learned potential PET-OMat"}, "values": {"host_band_gap_eV": 5.83, "stable_charges": [1, 0, -1], "transition_levels": [{"charges": "+1/0", "above_valence_band_eV": 4.25, "below_conduction_band_eV": 1.58}, {"charges": "0/-1", "above_valence_band_eV": 4.66, "below_conduction_band_eV": 1.17}], "formation_energy_with_fermi_level_at_valence_band_top_eV": {"+1": -3.78, "0": 0.47, "-1": 5.13}, "formation_energy_with_fermi_level_in_mid_gap_eV": -0.86, "growth_for_these_energies": {"favours_the_defect": "most", "chemical_potentials_from_elements_at_0_K_eV": {"Nb": -1.34, "Zr": -4.18}, "in_equilibrium_with": ["the phases into which the crystal would decompose, in its place", "solid HfO₂ from the Materials Project", "solid NbO₂ from the Materials Project"]}, "unpaired_electrons": {"+1": 0, "0": 1, "-1": 2}, "capture_of_a_carrier": {"charge_before": 0, "captures": "hole", "zero_phonon_line_eV": 4.25, "relaxation_energy_eV": null, "mean_phonon_energy_meV": null, "huang_rhys_factor": null, "classical_barrier_to_nonradiative_capture_eV": null, "emission_peak_if_radiative_eV": null, "emission_width_at_300_K_eV": null}}, "ground_state": {"method": "r²SCAN", "program": "our DFT code", "energy_above_hull_meV_per_atom": 32, "magnetic_order": "none"}, "notes_on_the_results": {"notes": ["Charges from +1 to −1 were calculated, in a supercell of 60 atoms whose images lie 9.6 Å apart. There, at one mean-value k-point, away from Γ, VASP relaxed 22 defect structures with PBEsol, and then, with r²SCAN, the best at each charge that the defect held. A relaxation stops, often at its first step in the second functional, once it is predicted to gain under 4 meV more in the first or 8 meV in the second, and that gain is counted. One that runs out of steps may have up to 50 meV left. The size correction (after Kumagai and Oba) uses a static permittivity of 18 to 86 by axis. Each of two sites of Zr had its own search through the charges. The numbers here are for the site Zr2, on which the defect costs least in r²SCAN, to within 0.05 eV, at a charge of 0.", "Aligned by the mean electrostatic potential, HSE06's valence-band top lies 0.71 eV below r²SCAN's, and its conduction-band bottom 0.41 eV above r²SCAN's, whose gap is 4.71 eV with the supercell's settings. These values leave out spin–orbit coupling, which hardly changes the ground state's gap. Unless it is said below, a deep level stays put while those edges move, so its depth changes by that edge's shift.", "The formation energies and levels are from single points in our DFT code with r²SCAN, at the same k-point, on the structures that VASP relaxed: the perfect cell's and the defect's at charges of +1, 0 and −1. The elements' energies are our DFT code's too, as the chemical potentials are. The structures, the spins, the orbitals that decide which states count, the changes in the larger supercell and the relaxation that follows a capture are VASP's. So are r²SCAN's own gap and band edges above, and the energy by which the perfect crystal traps a carrier, which therefore compares only roughly with the energies here. Any other structure's energy is VASP's, plus the two codes' difference at the nearest of those charges.", "With r²SCAN, VASP also relaxed the states that are stable or nearly so in a larger supercell, of 144 atoms whose images lie 12.0 Å apart, and corrected them likewise. That changed their energies by +0.02 eV at +1, −0.01 eV at 0 and +0.04 eV at −1. The results include those changes, while the structures, the relaxation that follows a capture and any other state's energy are the first cell's. Counting from the valence-band top, the first cell alone gave (+1/0) at 4.28 eV; (0/−1) at 4.61 eV.", "At a charge of +1, it has 8 O at 1.95 to 2.46 Å, where Zr had 8 O at 2.07 to 2.40 Å. At a charge of 0, with one unpaired electron and 92% of the atoms' spin on one Nb, it has 8 O at 2.03 to 2.44 Å, where Zr had 8 O at 2.07 to 2.40 Å. At a charge of −1, with two unpaired electrons and 92% of the atoms' spin on one Nb, it has 8 O at 2.15 to 2.42 Å, where Zr had 8 O at 2.07 to 2.40 Å.", "These energies put the crystal 32 meV per atom above its competing phases of other formulas, so it is taken as level with them, which narrows the chemical potentials' range or fixes them.", "At a charge of 0 the defect can capture a hole from the valence-band top, which frees 4.25 eV. The energy that the atoms then give to phonons is too sensitive to the small forces that were left on the initial structure, so it isn't given, and nor is what follows from it. Any error in HSE06's gap passes into these energies. The hole is taken from its band's edge, though by this method it first traps itself in this crystal, by 0.64 eV, which would lower the zero-phonon line by as much.", "The levels on the other site are only for information, and are from r²SCAN's energies in the first supercell, counted from HSE06's valence-band top. On Zr1 it costs 0.08 eV more in mid-gap, and has (+1/0) at 4.23 eV; (0/−1) at 4.55 eV.", "O₂ is taken as no richer than at 1000 K and 1 bar, and all else is at 0 K. With the Fermi level less than 3.78 eV above the valence-band top, or less than 0.70 eV below the conduction-band bottom, its energy is below zero, so it would form until it had pushed the Fermi level back.", "Each charge's spin was chosen in PBEsol, at a k-point that splits degenerate levels, so a higher one may be the true one. Only the nearest neighbours are listed, so longer bonds may be left out. An element's sites are numbered in the order in which the structure lists them. HSE06 often makes so wide a gap too narrow, by a few tenths of an eV or, in the widest, by over 2 eV, so levels may lie further from one edge or both than is given, and one just inside the true gap may be missed. The edges' error also passes into the formation energies of charged states, and of those with a shallow or localised carrier."]}, "run_times": {"this_property": ["Our DFT code, HSE06 single point with band energies (12 atoms, 75 k-points, bands at 7 k-points): 78 s on 16 vCPUs (AMD EPYC).", "Our DFT code, r²SCAN single point with band energies (12 atoms, 147 k-points, bands at 4 k-points): 10 s on 4 vCPUs (AMD EPYC).", "Our DFT code, r²SCAN DFPT Γ-point phonons, permittivity and Born charges with their ground state (12 atoms, 75 k-points, 75-point k-mesh for the density and further k-points of its own for the field's response): 21 s on 16 vCPUs (AMD EPYC).", "pydefect, finite-size charge corrections, 23 runs: 1 to 3 s each on 4 vCPUs (AMD EPYC), summing to 46 s.", "Our DFT code, r²SCAN single point, 4 runs (60 atoms, 1 k-point): from 18 s (charged cell) to 2.0 min (spin-polarised) on 4 vCPUs (Intel Xeon), summing to 4.2 min.", "Its runs, timed or not, include those on the perfect crystal, and any on an element, but not those behind its hull of competing phases."]}}